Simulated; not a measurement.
{"title": "Co-reactant's ligand exchange, on β-Si₃N₄(0001) with 6.0 NH₂ and 6.0 NH per nm²: first Zr(NMe₂)₄ binds at N–H and loses NMe₂ as HNMe₂; and in this step N₂H₄ replaces the grafted group's NMe₂ with NHNH₂, releasing HNMe₂", "sort": "co-reactant's ligand exchange", "process": "Steps of this sort occur in a co-reactant's half-cycle of atomic layer deposition. These molecules and this surface are one of many combinations that were calculated for comparison, and need not be a working process.", "equation": "N–Zr(NMe₂)₃* + N₂H₄ → N–Zr(NMe₂)₂(NHNH₂)* + HNMe₂", "notation": "A star marks what is bound to the surface. The atoms before a grafted atom count the surface's hydrogens that its ligands have taken, and it may be bonded to more. NMe₂ is dimethylamido.", "surface": "β-Si₃N₄(0001) with 6.0 NH₂ and 6.0 NH per nm², carrying the product of N–H* + Zr(NMe₂)₄ → N–Zr(NMe₂)₃* + HNMe₂. Its Zr atom is bonded to one NH and one NH₂ of the face's own", "molecules": ["Zr(NMe₂)₄, tetrakis(dimethylamido)zirconium (TDMAZ)", "N₂H₄, hydrazine", "HNMe₂, dimethylamine"], "series": [{"series": "on several surfaces: first Zr(NMe₂)₄ binds at X–H and loses NMe₂ as HNMe₂; and in this step N₂H₄ replaces the grafted group's NMe₂ with NHNH₂, releasing HNMe₂", "what_changes": "the surface", "here": "β-Si₃N₄(0001) with 6.0 NH₂ and 6.0 NH per nm²"}, {"series": "on β-Si₃N₄(0001) with 6.0 NH₂ and 6.0 NH per nm²: first M(NMe₂)₄ binds at N–H and loses NMe₂ as HNMe₂; and in this step N₂H₄ replaces the grafted group's NMe₂ with NHNH₂, releasing HNMe₂", "what_changes": "the central atom M", "here": "Zr"}, {"series": "on β-Si₃N₄(0001) with 6.0 NH₂ and 6.0 NH per nm²: first ZrL₄ binds at N–H and loses L as HL; and in this step N₂H₄ replaces the grafted group's L with NHNH₂, releasing HL", "what_changes": "the ligand L", "here": "NMe₂"}, {"series": "on β-Si₃N₄(0001) with 6.0 NH₂ and 6.0 NH per nm²: first a precursor of Zr binds at N–H and loses NMe₂ as HNMe₂; and in this step N₂H₄ replaces the grafted group's NMe₂ with NHNH₂, releasing HNMe₂", "what_changes": "the rest of the precursor", "here": "Zr(NMe₂)₄"}, {"series": "on β-Si₃N₄(0001) with 6.0 NH₂ and 6.0 NH per nm²: first Zr(NMe₂)₄ binds at N–H and loses NMe₂ as HNMe₂; and in this step HY replaces the grafted group's NMe₂ with Y, releasing HNMe₂", "what_changes": "the molecule HY", "here": "N₂H₄"}], "method": {"slab": "The slab was cut from the bulk crystal, with five atomic planes. Its lowest layers are held at the bulk's places, and their cut bonds are capped with H. Its top was annealed with the learned potential PET-MAD-S 1.6, and r²SCAN+rVV10 then chose among several forms. The cell has r²SCAN+rVV10's own lattice constants. The crystal's own narrow channels run straight through the slab, to its held back. For this record DFT relaxed all but the 60 held atoms of the slab's 186 (ZrSi₄₅C₆H₆₂N₇₂), in a periodic cell of 13.16 by 13.16 Å at 120° (1.50 nm²) that is 27.5 Å high. Any DFT that went into making the slab beforehand, as for its lattice constants, was done in our DFT code, another plane-wave PAW code.", "dft": "Plane-wave PAW DFT in VASP 6.6.1, with a cutoff of 500 eV, the Γ point alone, Gaussian smearing of 0.01 eV and a dipole correction. Each gas is one molecule in a box, at the same cutoff. The PAW datasets are VASP's C_GW_new, H_GW, N_GW_new, Si and Zr_sv_GW, whose projectors are applied in real space on slabs. Structures were converged on r²SCAN+rVV10's own forces, to 0.03 eV/Å unless a doubt says otherwise, by our optimiser, in which a learned potential only chooses the next point. Each energy is then a single point from a fresh start, with its total moment held at a whole number. Where a closed shell on a slab had orbitals that polarise easily, or a narrow gap, a start with opposed moments was tried too, and a triplet if that won, if the gap was narrow or, in r²SCAN+rVV10, if one atom had filled and empty levels close together. A molecule with a small gap was tried at other total moments. Other methods began from r²SCAN+rVV10's moments, and on a slab kept an open shell's total. The lowest state is given, and that search can miss a lower one. The values in HSE06-D3(BJ), rev-vdW-DF2 and RPBE are such single points on r²SCAN+rVV10's structures, and not those methods' own minima or saddles. RPBE has no dispersion term, so can put a state that dispersion binds, as it does a large adsorbed molecule, far too high. Short launches in RPBE start each run, seed its spins, and print the charges of r²SCAN+rVV10's orbitals, which they then hold still. Their energies and forces, of which VASP can warn, aren't used.", "search": "Paths were searched with the potential PET-MAD (PET-MAD-S 1.6, learned from r²SCAN without spin), with D3(BJ) added. From 10 choices of reacting atoms it relaxed 224 poses with the bonds half made, tried to climb from 32 of them to saddles, and drove the bonds from 20 other starts, and found 45 paths, repeats included. The choices were of these sorts: at the grafted Zr, with the molecule's hydrogen going straight to the NMe₂; at the grafted Zr, with the molecule's proton passed on by an NH bonded to one Si and one Zr; at the grafted Zr, with the molecule's proton passed on by an NH₂ bonded to one Si; at the grafted Zr, with the molecule's proton passed on by an NH bonded to two Si; at the grafted Zr, with the molecule's proton passed on by an NH₂ bonded to one Si and one Zr. A second learned potential made 180 further searches for saddles and relaxed 200 poses of the adsorbed gas. The path that is given began as the second potential's proposal. 10 of the lowest paths were then tried in DFT. The record gives one that runs downhill from the gas if there is one, and otherwise the lowest, preferring those without side reactions. Each saddle has a negative curvature in DFT, and was followed down on both sides. A lower path, or another reaction altogether, may exist. Any barrier between the gas and the path's start wasn't searched for in DFT.", "clusters": "A value “on a cluster” is the slab's in HSE06-D3(BJ), plus the named method's less HSE06-D3(BJ)'s on C3H26N8Si3Zr, which is cut from each structure around the reacting atoms, with H on its 10 cut bonds. A gas is its own cluster. Those runs are PySCF's, all-electron and scalar-relativistic (X2C), with density fitting and no counterpoise correction. The functionals are in x2c-TZVPPall with added diffuse functions, and the VV10 and rVV10 terms are evaluated on densities that were converged without them. Whatever the cluster leaves out, such as most of a molecule's binding by dispersion, stays the hybrid's. As a test of the cut, the change from r²SCAN+rVV10 to HSE06-D3(BJ) in the barrier differs by 0.03 eV between cluster and slab, or 3% of that value. In six other cases, ωB97M-V's values on a cluster lay a mean 0.07 eV (6%) from its values on the whole slab in our DFT code, mostly binding more, and 0.19 eV (25%) for one adsorption.", "zero_point_terms": "They are harmonic, from the vibrations of 12 atoms at and around the reacting bonds, with all the others held. Each is for r²SCAN+rVV10's own states, and needn't suit a method whose value is between others. None is given for a value whose free molecule isn't wholly among those atoms. DFT's are from central differences of 0.03 Å, which soften the turning of an X–H, so that a free H₂'s or HF's reads up to about 200i cm⁻¹. "}, "known_errors": ["This sort of step missed our check against measurements. Against 4 measured apparent activation energies, of silanes with silica's OH and of water with Al–CH₃, with zero-point terms added, r²SCAN+rVV10 was off by 0.27 eV on average (31% of their mean size), and too low in 2. On the same structures the error was 0.26 eV (30%) in HSE06-D3(BJ), 0.28 eV (33%) in rev-vdW-DF2, 0.48 eV (56%) in RPBE. Of 5 differences over 0.3 eV between those cases, r²SCAN+rVV10 had the right sign in 3, and was off by 0.45 eV (55%) on average. One reference was measured in supercritical CO₂, and one is our slope through two measured rates. No barrier of a metal precursor, or on a nitride, was checked. As a rough test of energies, one molecule's ligand exchanges in r²SCAN+rVV10 released this share of a whole cycle's measured heat, which includes the film's condensation: 72% for Al₂O₃. These checks, and any counts of repeated searches, are from calculations in our DFT code, another code. On our DFT code's structures for 81 cases, VASP's barriers and energies differed from that code's by a mean 0.016 eV in r²SCAN+rVV10 (1.4% of their mean size), by 0.009 eV or less in HSE06-D3(BJ) and RPBE (under 1%), and by 0.031 eV in rev-vdW-DF2 (3%). In the 38 quickest of 64 cases that were repeated whole, r²SCAN+rVV10's values differed by a median 0.013 eV (1%). But three of those searches ended with another path or site, and had values up to fourfold, or 1.5 eV, apart.", "In 97 random steps of this kind, searched with one potential, a second search with twice the tries found a path more than 0.1 eV lower, or one with no barrier, in 16, where barriers averaged 0.9 eV. Three slower ones hadn't ended, and neither search can find a mechanism that wasn't among its routes.", "In our DFT code, a finer k-mesh moved barriers and reaction energies by under 0.01 eV on average (under 1%), and by 0.17 eV at most.", "Energies are electronic ones, extrapolated to no smearing, with no zero-point, thermal or entropy terms and no spin–orbit coupling. They hold for this slab and coverage, and the slab's size wasn't varied for this case."], "reacting_bonds": {"site_and_mechanism": "at the grafted Zr, with the molecule's hydrogen going straight to the NMe₂", "bonds_to_form": ["H189–N179", "Zr159–N187"], "bonds_to_break": ["N187–H189"], "bonds_free_to_break_or_stay": ["Zr159–N179"]}, "outcome": "One saddle was found on the path.", "values": [{"quantity": "barrier", "definition": "The energy of the saddle less that of the adsorbed complex. The path itself starts 0.38 eV above the latter, and no barrier between those two was calculated.", "eV": {"r²SCAN+rVV10": 1.02, "HSE06-D3(BJ)": 1.14, "rev-vdW-DF2": 1.0, "RPBE": 1.34, "ωB97M-V on a cluster": 1.21}, "agreement": "The slab's 3 methods with dispersion span 0.14 eV, or 14% of r²SCAN+rVV10's value.", "zero_point_term_to_add_eV": {"r²SCAN+rVV10": -0.14}}, {"quantity": "saddle's energy from the gas", "definition": "The energy of the saddle less that of the reactants apart. It's negative where the saddle lies below the gas's level.", "eV": {"r²SCAN+rVV10": 0.1, "HSE06-D3(BJ)": 0.28, "rev-vdW-DF2": 0.18, "RPBE": 1.06, "ωB97M-V on a cluster": 0.35}, "agreement": "The slab's 3 methods with dispersion agree on the sign, and span 0.18 eV. RPBE, without dispersion, has the same sign as r²SCAN+rVV10."}, {"quantity": "reverse barrier", "definition": "The energy of the saddle less that of the path's end.", "eV": {"r²SCAN+rVV10": 0.41, "HSE06-D3(BJ)": 0.43, "rev-vdW-DF2": 0.39, "RPBE": 0.51, "ωB97M-V on a cluster": 0.54}, "agreement": "The slab's 3 methods with dispersion span 0.04 eV, or 10% of r²SCAN+rVV10's value.", "zero_point_term_to_add_eV": {"r²SCAN+rVV10": -0.13}}, {"quantity": "adsorption energy", "definition": "The energy of the adsorbed complex less that of the reactants apart. It's negative where the gas binds. The value includes a change of the surface's own, in which N133–Zr159 parted. Only places near the reacting sites were searched.", "eV": {"r²SCAN+rVV10": -0.91, "HSE06-D3(BJ)": -0.86, "rev-vdW-DF2": -0.82, "RPBE": -0.28, "ωB97M-V on a cluster": -0.86}, "agreement": "The slab's 3 methods with dispersion agree on the sign, and span 0.09 eV, or 10% of r²SCAN+rVV10's value. RPBE, without dispersion, has the same sign as r²SCAN+rVV10."}, {"quantity": "reaction energy", "definition": "The energy of the products apart less that of the reactants apart. It's negative where the step releases energy. The surface after was relaxed from this path's end, and may not be in its lowest form.", "eV": {"r²SCAN+rVV10": -0.16, "HSE06-D3(BJ)": -0.15, "rev-vdW-DF2": -0.14, "RPBE": -0.21, "ωB97M-V on a cluster": -0.15}, "agreement": "The slab's 3 methods with dispersion agree on the sign, and span 0.02 eV, or 12% of r²SCAN+rVV10's value. RPBE, without dispersion, has the same sign as r²SCAN+rVV10."}, {"quantity": "reaction energy to the lowest product found", "definition": "The same equation's energy, to the lowest product of a separate search over sites and conformers, which a learned potential proposed and DFT relaxed. No path to that product was calculated. This case's series take this value. Its route or site, before it relaxed: at the grafted Zr, with the molecule's proton passed on by an NH bonded to two Si. In it N100 is bonded to H189, Si64 and Si88; Zr159 is bonded to N179, N161, N151, N187 and N133; N187 is bonded to H190, N188 and Zr159; H189 is bonded to N100.", "eV": {"r²SCAN+rVV10": -0.37, "HSE06-D3(BJ)": -0.34, "rev-vdW-DF2": -0.35, "RPBE": -0.41}, "agreement": "The slab's 3 methods with dispersion agree on the sign, and span 0.03 eV, or 8% of r²SCAN+rVV10's value. RPBE, without dispersion, has the same sign as r²SCAN+rVV10."}, {"quantity": "reaction energy before anything leaves", "definition": "The energy of the path's end less that of the reactants apart.", "eV": {"r²SCAN+rVV10": -0.3, "HSE06-D3(BJ)": -0.16, "rev-vdW-DF2": -0.21, "RPBE": 0.55, "ωB97M-V on a cluster": -0.19}, "agreement": "The slab's 3 methods with dispersion agree on the sign, and span 0.14 eV, or 47% of r²SCAN+rVV10's value. RPBE, without dispersion, has the opposite sign to r²SCAN+rVV10."}, {"quantity": "desorption energy of what leaves", "definition": "The energy of the products apart less that of the path's end. It includes the surface's relaxation afterwards, and no barrier to it was searched for.", "eV": {"r²SCAN+rVV10": 0.14, "HSE06-D3(BJ)": 0.01, "rev-vdW-DF2": 0.07, "RPBE": -0.76, "ωB97M-V on a cluster": 0.04}, "agreement": "The slab's 3 methods with dispersion agree on the sign, and span 0.13 eV, or 93% of r²SCAN+rVV10's value. RPBE, without dispersion, has the opposite sign to r²SCAN+rVV10."}], "rate_constants": {"about": "log₁₀ of rates in s⁻¹ over one saddle at one site, by harmonic transition-state theory. Each takes its method's energies, and r²SCAN+rVV10's quantum vibrations of the atoms that the zero-point terms cover, with those under 50 cm⁻¹ raised to that. The spread is that of the methods with dispersion. It isn't the whole error, since tunnelling, other paths, anharmonic motion and the other atoms' entropy are left out. None is given where a barrier is too low for the theory, or from a molecule that the method binds by under 3kT. They haven't been checked against measurements, and aren't rates of growth or etching.", "tables": [{"of": "From the adsorbed complex over the saddle. The molecule can desorb instead, so this doesn't rank gases by how readily they react.", "rates": [{"celsius": 100, "log10_per_second": {"r²SCAN+rVV10": 0.9, "HSE06-D3(BJ)": -0.7, "rev-vdW-DF2": 1.1, "RPBE": -3.5, "ωB97M-V on a cluster": -1.7}, "spread_in_decades": 2.8}, {"celsius": 200, "log10_per_second": {"r²SCAN+rVV10": 3.5, "HSE06-D3(BJ)": 2.2, "rev-vdW-DF2": 3.6, "RPBE": 0.0, "ωB97M-V on a cluster": 1.4}, "spread_in_decades": 2.2}, {"celsius": 300, "log10_per_second": {"r²SCAN+rVV10": 5.1, "HSE06-D3(BJ)": 4.1, "rev-vdW-DF2": 5.3, "RPBE": 2.3, "ωB97M-V on a cluster": 3.4}, "spread_in_decades": 1.9}, {"celsius": 400, "log10_per_second": {"r²SCAN+rVV10": 6.3, "HSE06-D3(BJ)": 5.4, "rev-vdW-DF2": 6.4, "RPBE": 3.9, "ωB97M-V on a cluster": 4.8}, "spread_in_decades": 1.6}]}, {"of": "Backwards from the path's end over the saddle. The molecule can desorb instead, so this doesn't rank gases by how readily they react.", "rates": [{"celsius": 100, "log10_per_second": {"r²SCAN+rVV10": 9.0, "HSE06-D3(BJ)": null, "rev-vdW-DF2": null, "RPBE": null, "ωB97M-V on a cluster": null}}, {"celsius": 200, "log10_per_second": {"r²SCAN+rVV10": 9.8, "HSE06-D3(BJ)": null, "rev-vdW-DF2": null, "RPBE": null, "ωB97M-V on a cluster": null}}]}]}, "notes": ["HSE06-D3(BJ)'s exact exchange is on VASP's coarser grid (PRECFOCK = Fast). "], "states": {"about": "All of these are r²SCAN+rVV10's, unless a key names another method. An atom's number is its place in the cell, and a bonded neighbour is any atom within about 1.3 times the sum of the covalent radii, which at a saddle can be a mere contact. Energies count from the surface before the step, with any arriving gas far away. An imaginary wavenumber is from DFT's curvature along a direction that the optimiser's model gave, so its size is roughly a lower limit. Stiff vibrations are the harmonic ones above 1300 cm⁻¹, of the atoms around the reacting bonds alone. A slab's gap and edges are those of the whole thin slab at its k-points, surface states and underside included, so they aren't the material's own. Where a molecule has no bound empty level, its LUMO is a state of its box. The dipole is the whole cell's, and is positive where its positive end is on top. Bader's charges are from VASP's smooth valence density, in basins that critic2 found, and in tests lay up to 0.23 e from those of our DFT code (about 6% of Si's, and 10% of H's). ", "in_order": [{"state": "the surface before the step", "is": "a minimum", "lengths_Å": {"Zr159–N179": 2.08}, "bonded_neighbours_Å": {"Zr159": "N179 2.08, N161 2.08, N151 2.14, N170 2.14, N133 2.64", "N179": "C180 1.44, C178 1.45, Zr159 2.08"}, "bader_charges_e": {"Zr159": 2.41, "N179": -1.29}, "gap_eV": {"r²SCAN+rVV10": 3.29, "HSE06-D3(BJ)": 3.81}, "band_edges_from_the_vacuum_eV": {"r²SCAN+rVV10": {"highest_filled": -4.28, "lowest_empty": -1.0}, "HSE06-D3(BJ)": {"highest_filled": -4.87, "lowest_empty": -1.07}}, "dipole_e_Å": 0.24}, {"state": "the arriving gas", "is": "a molecule of N₂H₄", "lengths_Å": {"N187–H189": 1.02}, "stiff_vibrations_per_cm": [1319, 1669, 3424, 3526], "bonded_neighbours_Å": {"N187": "H190 1.01, H189 1.02, N188 1.43", "H189": "N187 1.02"}, "bader_charges_e": {"N187": -0.81, "H189": 0.4}, "homo_lumo_gap_eV": {"r²SCAN+rVV10": 5.76, "HSE06-D3(BJ)": 6.31}}, {"state": "the adsorbed complex", "is": "a minimum off the path, the lowest that was found with the gas whole, which may lie at another site", "energy_eV": -0.91, "lengths_Å": {"N187–H189": 1.03, "N187–Zr159": 2.5, "N188–Zr159": 3.35}, "stiff_vibrations_per_cm": [1365, 1675, 3278, 3347], "bonded_neighbours_Å": {"Zr159": "N161 2.07, N179 2.10, N170 2.11, N151 2.11, N187 2.50", "N187": "H190 1.02, H189 1.03, N188 1.45, Zr159 2.50", "N188": "H191 1.02, H192 1.02, N187 1.45", "H189": "N187 1.03"}, "bader_charges_e": {"Zr159": 2.42, "N187": -0.92, "N188": -0.81, "H189": 0.46, "sum over the atoms from the gas": 0.0}, "gap_eV": {"r²SCAN+rVV10": 3.57, "HSE06-D3(BJ)": 4.09}, "dipole_e_Å": 0.4, "other_bonds_since_the_reactants": "N133–Zr159 parted"}, {"state": "the path's start", "is": "a minimum", "energy_eV": -0.53, "lengths_Å": {"H189–N179": 3.17, "Zr159–N187": 2.47, "N187–H189": 1.04, "Zr159–N179": 2.1}, "other_bonds_since_the_reactants": "N133–Zr159 parted"}, {"state": "the saddle", "is": "a saddle", "energy_eV": 0.1, "lengths_Å": {"H189–N179": 1.34, "Zr159–N187": 2.4, "N187–H189": 1.25, "Zr159–N179": 2.4}, "angles_deg": {"N187–H189–N179": 144, "Zr159–N179–H189": 74, "H189–N187–Zr159": 75, "N179–Zr159–N187": 62}, "imaginary_wavenumber_per_cm": 1068, "stiff_vibrations_per_cm": [1342, 1572, 1794, 3410], "bonded_neighbours_Å": {"Zr159": "N161 2.05, N170 2.11, N151 2.18, N179 2.40, N187 2.40, N133 2.68", "N179": "H189 1.34, C180 1.45, C178 1.46, Zr159 2.40", "N187": "H190 1.02, H189 1.25, N188 1.43, Zr159 2.40", "H189": "N187 1.25, N179 1.34"}, "bader_charges_e": {"Zr159": 2.41, "N179": -1.24, "N187": -0.93, "H189": 0.49}, "gap_eV": {"r²SCAN+rVV10": 3.36, "HSE06-D3(BJ)": 3.87}, "dipole_e_Å": 0.53}, {"state": "the path's end", "is": "a minimum", "energy_eV": -0.3, "lengths_Å": {"H189–N179": 1.02, "Zr159–N187": 2.18, "N187–H189": 2.17, "Zr159–N179": 2.82}, "stiff_vibrations_per_cm": [1377, 1455, 3375, 3388], "bonded_neighbours_Å": {"Zr159": "N161 2.06, N170 2.12, N187 2.18, N151 2.19, N133 2.68, N179 2.82", "N179": "H189 1.02, C180 1.46, C178 1.46, Zr159 2.82", "N187": "H190 1.02, N188 1.44, Zr159 2.18", "H189": "N179 1.02"}, "bader_charges_e": {"Zr159": 2.41, "N179": -1.2, "N187": -0.94, "H189": 0.46}, "gap_eV": {"r²SCAN+rVV10": 3.47, "HSE06-D3(BJ)": 3.95}, "dipole_e_Å": 0.6}, {"state": "the surface after the step", "is": "a minimum", "lengths_Å": {"Zr159–N187": 2.16}, "stiff_vibrations_per_cm": [1381, 3423], "bonded_neighbours_Å": {"Zr159": "N161 2.07, N170 2.09, N151 2.16, N187 2.16, N133 2.54, N94 2.81", "N187": "H190 1.02, N188 1.43, Zr159 2.16"}, "bader_charges_e": {"Zr159": 2.43, "N187": -0.98}, "gap_eV": {"r²SCAN+rVV10": 3.26, "HSE06-D3(BJ)": 3.74}, "band_edges_from_the_vacuum_eV": {"r²SCAN+rVV10": {"highest_filled": -4.21, "lowest_empty": -0.95}, "HSE06-D3(BJ)": {"highest_filled": -4.79, "lowest_empty": -1.05}}, "dipole_e_Å": 0.42}, {"state": "the leaving gas", "is": "a molecule of C₂H₇N", "lengths_Å": {"H189–N179": 1.01}, "stiff_vibrations_per_cm": [1473, 3488], "bonded_neighbours_Å": {"N179": "H189 1.01, C178 1.45, C180 1.45", "H189": "N179 1.01"}, "bader_charges_e": {"N179": -1.14, "H189": 0.39}, "homo_lumo_gap_eV": {"r²SCAN+rVV10": 5.13, "HSE06-D3(BJ)": 5.61}}]}, "structures": {"about": "Positions in Å of the reacting groups and the atoms that hold them, with the vacuum along +z. The slab is periodic in its plane, so two bonded atoms may be printed a cell apart. The minima and saddles are r²SCAN+rVV10's.", "the path's start": "N133 1.83 1.36 14.49; N151 0.25 5.28 14.52; Zr159 0.85 5.45 16.53; N161 0.03 7.27 17.20; N170 2.78 6.12 17.04; C171 2.95 5.71 18.41; C178 -0.85 4.58 19.07; N179 -0.56 4.40 17.67; C180 -1.25 3.25 17.12; H181 -0.35 5.48 19.45; H182 -1.93 4.69 19.25; H183 -0.52 3.72 19.68; H184 -1.07 3.17 16.04; H185 -0.95 2.30 17.59; H186 -2.34 3.33 17.26; N187 1.88 3.21 16.70; N188 3.30 2.83 16.63; H189 1.45 2.61 15.98; H190 1.52 2.83 17.57; H191 3.69 3.03 17.54; H192 3.74 3.50 16.00", "the saddle": "N133 1.75 1.64 14.59; N151 0.31 4.83 14.53; Zr159 1.14 3.71 16.19; N161 -0.39 4.42 17.36; N170 2.43 5.23 16.89; C171 3.66 5.28 17.66; C178 0.54 1.92 18.75; N179 0.66 1.65 17.33; C180 -0.17 0.51 17.00; H181 1.18 2.76 19.05; H182 -0.49 2.19 19.04; H183 0.83 1.04 19.36; H184 -0.09 0.25 15.94; H185 0.11 -0.38 17.58; H186 -1.23 0.71 17.21; N187 2.99 2.40 17.00; N188 4.08 2.06 16.13; H189 1.99 1.66 17.12; H190 3.33 2.68 17.92; H191 4.72 1.40 16.57; H192 4.59 2.91 15.87", "the path's end": "N133 1.75 1.62 14.60; N151 0.31 4.84 14.53; Zr159 1.26 3.73 16.16; N161 -0.24 4.23 17.49; N170 2.36 5.42 16.83; C171 3.63 5.57 17.51; C178 0.51 1.55 18.82; N179 0.53 1.30 17.38; C180 -0.36 0.19 17.04; H181 1.25 2.31 19.07; H182 -0.47 1.92 19.12; H183 0.72 0.64 19.41; H184 -0.29 -0.03 15.98; H185 -0.13 -0.73 17.61; H186 -1.39 0.47 17.27; N187 3.00 2.66 16.91; N188 4.09 2.17 16.11; H189 1.49 1.10 17.12; H190 3.37 3.03 17.79; H191 4.64 1.49 16.62; H192 4.69 2.94 15.82"}, "run_times": ["search for the lowest product with the learned potential PET-MAD and D3(BJ), 2 runs (192 to 196 atoms): 980 to 1,387 s each on 16 vCPUs (AMD EPYC).", "first guesses at the step's saddles with the learned potential PET-MAD and D3(BJ), 2 runs (192 to 196 atoms): 1,147 to 1,296 s each on 16 vCPUs (AMD EPYC).", "relaxations with a learned potential, and not DFT, 3 runs (182 to 192 atoms): 29 to 77 s each on one shared H100.", "checks of the proposed structures with the learned potential PET-MAD and D3(BJ), 3 runs (192 to 196 atoms): 108 to 917 s each on 8 vCPUs (AMD EPYC).", "search for the step's paths with the learned potential PET-MAD and D3(BJ) (192 atoms): 10,062 s on 16 vCPUs (AMD EPYC).", "searches for saddles and their ends with a learned potential, and not DFT, 3 runs (192 atoms): 63 to 536 s each on one shared H100.", "single points of a molecule or a capped cluster in HSE06-D3(BJ), ωB97M-V, r²SCAN+rVV10, in a triple-zeta basis, in PySCF, 5 runs (31 to 41 atoms): 348 to 561 s each on 16 vCPUs (AMD EPYC, Intel Xeon).", "single points of a molecule or a capped cluster in HSE06-D3(BJ), ωB97M-V, r²SCAN+rVV10, in a triple-zeta basis, in PySCF, 2 runs (6 to 10 atoms): 22 to 38 s each on 8 vCPUs (AMD EPYC, Intel Xeon)."]}